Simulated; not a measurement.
{"formula": "SrScTiPt2", "space_group": "I-4m2", "property": "electric field gradients and quadrupole couplings", "method": {"name": "r²SCAN", "program": "dft", "known_error": "These runs use the DFT code's usual PAW data, as the ground state did."}, "notes": ["The gradients are for atoms at rest. Vzz is the tensor's principal value of largest size. A coupling is the size of eQVzz/h, for the isotope's tabulated quadrupole moment Q (Stone, IAEA, INDC(NDS)-0833, 2021).", "Spin–orbit coupling is left out, which can move the gradients at and beside Pt. In our tests it moved some heavy elements' by next to nothing, and Bi's in Bi₂Se₃ by over half.", "We haven't compared a gradient at Pt with measurement, so the known error doesn't cover it.", "The gradients are those of the magnetic state, whose order, uneven filling of the orbitals or slight distortion can give a site a gradient or an asymmetry that the structure's symmetry forbids. Where it makes a site's atoms differ, the largest is given. An NQR line leaves out the hyperfine field of that order, which would split it."], "caution": "Some of these results are doubtful; see the notes after them.", "values": {"sites": {"Sr": {"Vzz_1e21_V_per_m2": 4.39, "asymmetry": 0.0, "isotope": "87Sr", "quadrupole_coupling_size_MHz": 32.4, "highest_NQR_line_MHz": 5.4}, "Sc": {"Vzz_1e21_V_per_m2": 4.35, "asymmetry": 0.0, "isotope": "45Sc", "quadrupole_coupling_size_MHz": 23.1, "highest_NQR_line_MHz": 4.95}, "Ti": {"Vzz_1e21_V_per_m2": 2.25, "asymmetry": 0.0, "isotope": "49Ti", "quadrupole_coupling_size_MHz": 13.4, "highest_NQR_line_MHz": 2.88}, "Pt": {"Vzz_1e21_V_per_m2": -25.3, "asymmetry": 0.58, "Vzz_axis": "along c (towards a neighbouring Pt)"}}}, "structure": {"cell": {"a": 4.479, "c": 11.021}, "sites": [["Sr", "2a", 0, 0, 0], ["Sc", "2c", 0, 0.5, 0.25], ["Ti", "2d", 0, 0.5, 0.75], ["Pt", "4e", 0, 0, 0.3771]], "relaxed_in": "r²SCAN", "starting_structure": "a calculated one from the Alexandria database"}, "ground_state": {"method": "r²SCAN", "program": "dft", "energy_above_hull_meV_per_atom": 55, "magnetic_order": "antiferromagnetic", "kind_of_order_is_decided_in_this_method": false}, "notes_on_the_results": {"notes": ["By Löwdin's projections in the DFT code, Pt's d orbitals hold 8.96 electrons, and dxy + dx²−y² − (dxz + dyz)/2 − dz² is +0.03, with z along the axis of Vzz. These counts move charge from anions to cations, so they compare only between sites with like neighbours, and to about 0.03 electron. A positive imbalance makes Vzz more positive, but uneven p orbitals, which aren't counted, often outweigh it.", "The gradient at Pt is what is left of large parts that cancel.", "At Sr, Sc and Ti, a coarser mesh of k-points may change the gradient by up to a quarter, or by 0.04 × 10²¹ V/m² where it is small.", "The remaining notes are on the crystal's structure and ground state.", "The magnetic order is undecided, since the lowest states are too close to rank with confidence. DFT often gives a metal weak moments that the real one lacks, so this one's may not be real."]}, "run_times": {"this_property": ["r²SCAN single point with electric field gradients (10 atoms, 1,690 k-points, spin-polarised): 2.2 min on 16 vCPUs (Intel Xeon).", "r²SCAN single point with electric field gradients on a coarser k-mesh as a check (10 atoms, 784 k-points, spin-polarised): 3.0 min on 4 vCPUs (Intel Xeon).", "r²SCAN single point (10 atoms, 432 k-points, spin-polarised): 63 s on 16 vCPUs (AMD EPYC).", "Together these used 63 vCPU-minutes."]}}